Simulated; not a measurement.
{"formula": "BaTiO3", "space_group": "R3m", "property": "core-level binding energy in X-ray photoemission", "of": {"line": "Ba 3d5/2"}, "method": {"name": "HSE06 without the valence electrons' spin–orbit coupling, with a core electron taken out of one atom in a supercell of 80 atoms, and the valence electrons relaxed (ΔSCF)", "program": "dft", "known_error": "In our tests without moments, this calculation in HSE06 put 15 measured lines of elements past Ti too low by 0.4 to 2.8 eV, and in our runs it put the 3d lines of Ba and Cs about 5 eV below estimates that add r²SCAN's shift to the metal's measured line, so only differences between one element's crystals should be set against measurements."}, "notes": ["The hole leaves the supercell charged. The DFT code adds 0.39 eV for its periodic images, with the electrons' permittivity of 4.9 to 5.4 that it gives in r²SCAN.", "Counted from the valence band's top, an energy tells as much of that top as of the atom's charge, and a spectrum that is counted from the Fermi level would lie higher.", "The energies are the calculation's own, with no measured line to set their scale. In the supercell, the DFT code's search for a lower state of the electrons was off. Satellites, vibrations and surfaces are left out.", "The remaining notes are on the crystal's structure and ground state.", "The gap in r²SCAN is typically 20 to 30% too narrow, by our tests."], "structure": {"cell": {"a": 5.68, "c": 6.994}, "sites": [["Ba", "3a", 0, 0, 0], ["Ti", "3a", 0, 0, 0.4865], ["O", "9b", 0.1635, 0.8365, 0.3496]], "relaxed_in": "r²SCAN", "starting_structure": "a measured one from the Crystallography Open Database"}, "values": {"binding_energy_from_the_valence_band_top_eV": 772.41, "counted_from": "the valence band's top"}, "ground_state": {"method": "r²SCAN", "program": "dft", "energy_above_hull_meV_per_atom": 0, "magnetic_order": "none"}, "notes_on_the_results": {"notes": ["The same calculation in plain r²SCAN gives 776.06 eV. Part of that difference is the core's own, and alike in all of the element's crystals."]}, "run_times": {"this_property": ["HSE06 single point (5 atoms, 4×4×4 k-mesh): 7 s on 16 vCPUs (AMD EPYC).", "r²SCAN DFPT permittivity and Born charges with their ground state (5 atoms, 250 k-points, 250-point k-mesh for the density and further k-points of its own for the field's response): 8 s on 4 vCPUs (AMD EPYC).", "pydefect, image-charge correction: 2 s on 4 vCPUs (AMD EPYC).", "HSE06 ΔSCF core-level binding energy from a ground state and a spin-polarised core-hole run (80 atoms, 4 k-points): 15 min on 16 vCPUs (AMD EPYC).", "r²SCAN single point (5 atoms, 4×4×4 k-mesh): 4 s on 4 vCPUs (AMD EPYC).", "r²SCAN ΔSCF core-level binding energy from a ground state and a spin-polarised core-hole run (80 atoms, 4 k-points): 44 s on 16 vCPUs (AMD EPYC).", "Together these used 4.2 vCPU-hours."]}}